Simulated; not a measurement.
{"what": "Modifying a surface, as before an etch: added N, on bare Mo(211)", "coverage": "6 N atoms in the cell, which is 6.2 per nm², or 3/4 for each (1×1) cell of the unreconstructed face", "series": "The coverage changes, through 1, 2, 4, 6, 8, 12 and 16 in the cell.", "method": "Plane-wave PAW DFT in our DFT code, with a smooth cutoff centred on 570 eV, a shifted 3×4 mesh, a dipole correction, and Gaussian smearing of 0.2 eV, extrapolated to zero. Slabs and gases were relaxed in r²SCAN+rVV10. RPBE and rev-vdW-DF2 are single points on the r²SCAN+rVV10 structures and lattice, and of those only rev-vdW-DF2 has dispersion. The cell keeps the untreated lattice, so a modified layer can be strained. Energies have no zero-point, thermal or spin–orbit terms, and none is a barrier. Each slab's energy had a search for lower electronic states, spin-polarised ones included. Each gas is the lowest of a few shapes, in each functional's own lowest spin, which needn't be the measured ground state.", "starting_surface": "Mo₆₄, over 96.8 Å². The slab was cut from the bulk crystal, with 8 atomic layers. The lowest 3 are held at the bulk's places.", "search": "Basin hopping with short anneals, on the learned potentials PET-MAD-XS and PET-MAD-S (1.6), which have no spin, tried 7,263 structures, with the added atoms on the surface, in its bonds and beneath it. From the lowest, 400 more were tried on another learned potential. The lowest structures at a lower coverage (repeated at other sites) were also tried here, first on a learned potential. The surface's own atoms could move, but none was added or lost. A structure didn't count if a molecule had come off, if two like added atoms had bonded, if one lay among the held atoms, or if it stood over 6 Å above the starting top. DFT calculated 9 of them and relaxed 7, with PET-MAD-S choosing the optimiser's steps. 12 others went uncalculated, for want of time. The lowest in this cell needn't be the real surface's form, nor one that it can reach.", "known_errors": "This kind's check against measurements passed for structures, and missed for energies and levels. In r²SCAN+rVV10, 25 bond lengths of adatoms on metals, Si and Ge were off by a mean 1.3% (0.03 Å), and the commonest site was right in all 30 layers, though for I on Ni(100) the lowest structure was a rebuilt one, and not the measured overlayer. It overbound H, O, Cl and I on metals by a mean 12% of the bond to the free atom (0.41 eV in 14 cases, against a mark of 8%), and by 28% in the four with a halogen. On those 14, rev-vdW-DF2 erred by 12% and RPBE by 5%. They take the lowest calculated coverage, which can be below the measured one. In r²SCAN+rVV10, eight changes of a work function, ionisation energy or electron affinity were off by a mean 38% (0.51 eV, against a mark of 25%), and 11 of 12 measured signs were right. The largest error was 87% (2.6 eV), for O on diamond, where the search found a rebuilt layer that the real surface needn't have. Against nine measured enthalpies of reactions among main-group gases, the bare electronic energies were off by a mean 2% (0.16 eV) in r²SCAN+rVV10, 8% in RPBE, 5% in rev-vdW-DF2 and 2% in HSE06. Against four of tungsten's fluorides, which also lack spin–orbit coupling, r²SCAN+rVV10 overbound by a mean 7% (0.9 eV). Removal energies haven't been checked against measurements, and aren't etch rates. They can jump by several eV between coverages, with how well the hole heals. Of about 1,600 whose remaining atoms another calculation also reached, a fifth were over 10% lower with the rest in its lowest known form. RPBE's removal energies can be far below the others'. In one test each on Si, TiN and HfO₂, relaxing the slabs in RPBE at its own volume raised them by 1, 5 and 19% (up to 0.65 eV), which closed under a fifth of that difference. A second search, twice as hard and from another seed, ended over 0.05 eV a cell above or below the first in 3 of 78 plain overlayers, and in 33 of 76 rebuilt layers. Those 33 differed by a median 3% of the mean reaction energy (0.04 eV), and four by over 10%. On the same structures and one k-point, VASP differed from our DFT code by a mean 0.7% in both 173 reaction energies (0.01 eV) and 100 removal energies (0.03 eV).", "doubts": ["Some of these results are doubtful; see the notes after them."], "lowest_structure_in_r²SCAN+rVV10": "The added atoms lie on the surface, and break none of its back bonds.", "reaction_energies_eV (negative is downhill)": [{"reaction": "1/2 N₂(g) → N(surface)", "mean_from_the_starting_surface": {"r²SCAN+rVV10": -1.7, "RPBE": -1.13, "rev-vdW-DF2": -1.59}, "methods_on_its_sign": "they agree", "mean_from_4_to_6_in_the_cell": {"r²SCAN+rVV10": -1.73, "RPBE": -1.03, "rev-vdW-DF2": -1.61}}, {"reaction": "N(g) → N(surface)", "mean_from_the_starting_surface": {"r²SCAN+rVV10": -6.49, "RPBE": -6.19, "rev-vdW-DF2": -6.75}, "methods_on_its_sign": "they agree"}, {"reaction": "NH₃(g) → N(surface) + 3/2 H₂(g)", "mean_from_the_starting_surface": {"r²SCAN+rVV10": -0.7, "RPBE": -0.32, "rev-vdW-DF2": -0.75}, "methods_on_its_sign": "they agree"}], "taking_off_an_atom": {"about": "The energy to take one atom of the surface into the gas, alone or with ligands from within 5 Å. PET-MAD-S ranked up to 12 unlike atoms that have enough within that reach, mostly with only their own and the nearest others, and DFT relaxed what the easiest of those left behind. That had no further search, so each value is an upper bound on its reaction's energy in this cell. A lone atom was taken from a modified site. Bonds and moves are net changes, since a like atom can drop into the hole. Only these products were tried.", "from_this_surface": [{"leaves_as": "Mo(g)", "its_unpaired_electrons_in_r²SCAN+rVV10": 6, "energy_eV": {"r²SCAN+rVV10": 6.5, "RPBE": 6.05, "rev-vdW-DF2": 7.23}, "methods_on_the_sign": "they agree", "bonds_cut": {"Mo–Mo": 6, "Mo–N": 2}, "net_bonds_gained_by_the_rest": {"Mo–N": 2}, "atoms_tried": 7, "largest_move_of_the_rest_Å": 1.28, "doubts": ["Some of these results are doubtful; see the notes after them."], "notes_on_the_results": {"doubts": ["It's magnetic in r²SCAN+rVV10 (1.0 μB over all atoms) but hardly or not at all in RPBE, so that may be r²SCAN's known excess of magnetism.", "In r²SCAN+rVV10 the program warned of: unconfirmed state.", "In RPBE the program warned of: unconfirmed state.", "In rev-vdW-DF2 the program warned of: unconfirmed state."]}}], "from_the_starting_surface": [{"leaves_as": "Mo(g)", "its_unpaired_electrons_in_r²SCAN+rVV10": 6, "energy_eV": {"r²SCAN+rVV10": 7.0, "RPBE": 6.47, "rev-vdW-DF2": 7.65}, "methods_on_the_sign": "they agree", "bonds_cut": {"Mo–Mo": 5}, "atoms_tried": 3, "largest_move_of_the_rest_Å": 0.06, "doubts": ["Some of these results are doubtful; see the notes after them."], "notes_on_the_results": {"doubts": ["It's magnetic in r²SCAN+rVV10 (1.6 μB over all atoms) but hardly or not at all in RPBE, so that may be r²SCAN's known excess of magnetism.", "In r²SCAN+rVV10 the program warned of: unconfirmed state.", "In RPBE the program warned of: unconfirmed state.", "In rev-vdW-DF2 the program warned of: unconfirmed state."]}}]}, "the_modified_layer": {"about": "All in r²SCAN+rVV10, as means over each group. For the surface's own atoms, two numbers are the values before and after the modification. Bonds are judged by distance. A back bond joins two of the starting surface's atoms, other than H and terminal groups, and counts as broken once it's 25% longer or another atom has gone into it. ICOHP (more negative for a stronger covalent bond, and not a bond energy) and the bond order ICOBI come from our DFT code's own, still provisional projection, and compare only between bonds of the same elements. Bader's charges are left out where their basins are in doubt. Löwdin's depend on the projection, and show only trends.", "added_atoms": [{"atoms": "4 N, bonded to 3 Mo", "height_over_those_Å": 0.96, "Bader_charge_e": -1.28, "Löwdin_charge_e": -0.69, "N–Mo": {"length_Å": 1.981, "range_Å": [1.93, 2.02], "ICOHP_eV": -5.41, "ICOBI": 0.81}}, {"atoms": "2 N, bonded to 4 Mo", "height_over_those_Å": 0.93, "Bader_charge_e": -1.37, "Löwdin_charge_e": -0.73, "N–Mo": {"length_Å": 2.075, "range_Å": [2.0, 2.15], "ICOHP_eV": -4.2, "ICOBI": 0.61}}], "lowest_and_highest_added_atom_over_the_starting_top_Å": [0.45, 0.76], "mean_distance_to_the_nearest_like_added_atom_Å": {"N": 3.33}, "the_surface's_atoms": [{"atoms": "8 Mo, bonded to 1 N of the added atoms", "rise_Å": 0.04, "Bader_charge_e": [0.05, 0.37], "change_of_Löwdin_charge_e": 0.18, "back_bonds_an_atom": {"before": 7.0, "kept": 7.0, "new": {"Mo": 0.8}}, "kept_back_bonds": {"to": "Mo", "length_Å": [2.704, 2.745], "ICOHP_eV": [-2.13, -1.86], "ICOBI": [0.56, 0.458]}}, {"atoms": "6 Mo, bonded to 2 N of the added atoms", "rise_Å": 0.14, "Bader_charge_e": [-0.16, 0.77], "change_of_Löwdin_charge_e": 0.48, "back_bonds_an_atom": {"before": 5.0, "kept": 5.0, "new": {"Mo": 1.0}}, "kept_back_bonds": {"to": "Mo", "length_Å": [2.644, 2.736], "ICOHP_eV": [-2.58, -1.76], "ICOBI": [0.743, 0.457]}}], "broken_back_bonds_in_the_cell": 0, "the_cell's_net_and_summed_absolute_moments_μB": {"before": [0.0, 1.5], "after": [-0.0, 1.0], "note": "0.9 of that last sum lies on the held atoms at the slab's back, and not in the modified layer."}}, "levels_eV": {"work_function_before_and_after": {"r²SCAN+rVV10": [4.2, 4.57], "RPBE": [3.93, 4.34], "rev-vdW-DF2": [4.35, 4.79]}, "its_change": {"r²SCAN+rVV10": 0.37, "RPBE": 0.4, "rev-vdW-DF2": 0.43}}, "other_structures": {"others_that_r²SCAN+rVV10_relaxed_to_within_0.01_to_0.2_eV_a_cell": 4, "some_with_other_sites_or_bonds (which needn't be the next lowest)": [{"r²SCAN+rVV10_energy_above_this_one_eV_a_cell": 0.04, "added_atoms": "2 N bonded to 4 Mo; 2 N bonded to 5 Mo; 1 N bonded to 3 Mo; 1 N bonded to 5 Mo, with at least one of those over 0.6 Å above it. Broken bonds of the surface's own: 3. New ones: 2."}, {"r²SCAN+rVV10_energy_above_this_one_eV_a_cell": 2.91, "added_atoms": "6 N bonded to 3 Mo. Broken bonds of the surface's own: 0."}]}, "structure": {"about": "Relaxed in r²SCAN+rVV10, in Cartesian Å, and without its 32 deepest atoms.", "cell": [[10.891, 0.0, 0.0], [0.0, 8.893, 0.0], [0.0, 0.0, 28.0]], "added": ["N 7.36 1.07 11.54", "N 1.91 5.52 11.54", "N 4.98 3.31 11.50", "N 10.42 7.76 11.50", "N 0.55 2.14 11.23", "N 6.00 6.59 11.23"], "others": ["Mo 0.69 4.12 10.99", "Mo 6.14 8.57 10.99", "Mo 6.25 4.63 10.89", "Mo 0.80 0.19 10.89", "Mo 8.91 0.05 10.88", "Mo 3.47 4.50 10.88", "Mo 8.95 4.45 10.77", "Mo 3.50 0.01 10.77", "Mo 10.01 6.68 9.84", "Mo 4.57 2.23 9.84", "Mo 1.88 6.61 9.84", "Mo 7.33 2.16 9.84", "Mo 4.51 6.66 9.68", "Mo 9.96 2.22 9.68", "Mo 7.41 6.71 9.62", "Mo 1.97 2.27 9.62", "Mo 0.07 4.45 8.43", "Mo 5.51 0.01 8.43", "Mo 8.20 4.46 8.40", "Mo 2.76 0.01 8.40", "Mo 5.51 4.43 8.40", "Mo 0.06 8.88 8.40", "Mo 8.22 0.00 8.39", "Mo 2.77 4.45 8.39", "Mo 6.36 2.22 7.18", "Mo 0.92 6.67 7.18", "Mo 3.64 6.67 7.14", "Mo 9.09 2.22 7.14", "Mo 6.37 6.68 7.14", "Mo 0.92 2.23 7.14", "Mo 9.12 6.66 7.12", "Mo 3.67 2.22 7.12"]}, "notes_on_the_results": {"doubts": ["It's magnetic in r²SCAN+rVV10 (1.0 μB over all atoms) but hardly or not at all in RPBE, so that may be r²SCAN's known excess of magnetism.", "Of the starting surface: It's magnetic in r²SCAN+rVV10 (1.5 μB over all atoms) but hardly or not at all in RPBE, so that may be r²SCAN's known excess of magnetism."]}, "run_times": ["r²SCAN+rVV10 relaxation of the starting surface in our DFT code, with other functionals' single points (64 atoms): 2,673 s on 32 vCPUs (AMD EPYC).", "r²SCAN+rVV10 relaxations of a gas in our DFT code, with other functionals' single points, 5 runs (1 to 4 atoms): 29 to 924 s each on 8 vCPUs (AMD EPYC, Intel Xeon).", "relaxations with the treatment undone, on the learned potential PET-MAD-S (1.6): 16 s on 32 vCPUs (AMD EPYC).", "r²SCAN+rVV10 relaxations of the surfaces that products leave behind, in our DFT code, with other functionals' single points, 2 runs (63 to 69 atoms): 2,198 to 6,454 s each on 32 vCPUs (AMD EPYC).", "basin hopping on the learned potentials PET-MAD-XS and PET-MAD-S (1.6), 2 runs (70 atoms): 861 to 1,096 s each on 16 vCPUs (AMD EPYC).", "random changes to structures, with no calculation, 2 runs: 5 to 7 s each on 4 vCPUs (AMD EPYC, Intel Xeon).", "relaxations with a learned potential, and not DFT, 3 runs (70 atoms): 1 to 28 s each on one shared H100.", "r²SCAN+rVV10 relaxations of a coverage's candidates in our DFT code, with other functionals' single points, 2 runs (70 atoms): 7,244 to 20,309 s each on 32 vCPUs (AMD EPYC, Intel Xeon 6975P-C)."]}